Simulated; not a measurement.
{"formula": "BaSr2RuO5", "space_group": "Immm", "property": "orbital make-up of the electronic states", "method": {"name": "r²SCAN, with Löwdin's projections of the states", "program": "our DFT code", "known_error": "In our tests on 61 crystals, our DFT code and VASP agreed within 0.05 eV on a centre and 1 point on a share nine times in ten, but another choice of orbitals often changes a share by 10 to 60% of itself, and typically moves a centre by 0.1 eV, or by 0.3 for an early metal's d and 0.7 for a metal's p."}, "notes": ["Our DFT code projects the states on free atoms' orbitals, made orthogonal by Löwdin's method, and our own script averages over energy, so counts and shares are approximate.", "A shell's centre is the mean energy of the middle 80% of its filled states, over all its element's atoms, and its marks are the means around their 10% and 90% points. Its count includes its share of the bonds, so a formally empty shell has one too.", "What a shell has below the lowest energy that is counted, as in the 2s bands of N, O and F, is left out, so its count can be short.", "Energies are from the Fermi level, and states are counted down to −12 eV, or −17 for Ba 5p. A shell may have gaps between its marks, so its centre is a mean and needn't be a level. Weight in a distant band can pull a mark far out, and the centre too.", "Densities of states are of both spins, and are converged to about 5%, except beside narrow peaks and in dips. Those at the Fermi level are averaged over about 0.1 eV, so beside a steep edge they take in its tail.", "The rest of the states lies in shells that aren't named, such as most elements' outer s, or in no orbital, as between the atoms. Most metals' empty p shells aren't projected on, so their neighbours' counts and shares take in part of that weight.", "The empty d shells of Ba and Sr are projected on for the shares, and not for the counts.", "The d shells of Ba and Sr are wide enough to take in part of the neighbours' states, so their weight at the Fermi level can be too high.", "These states are calculated without spin–orbit coupling, which would split Ba 5p.", "The remaining notes are on the crystal's structure and ground state.", "Without a U, r²SCAN can turn an insulating oxide or halide with moments into a metal.", "r²SCAN can give a metal moments that are too large, or that the real one lacks, and can choose the wrong order."], "caution": "The crystal's structure or ground state is in some doubt; see the notes after the results.", "values": {"filled_shells": {"Ba 5p": {"electrons_per_atom": 5.9, "centre_eV": -13.01, "lower_mark_eV": -13.2, "upper_mark_eV": -12.5}, "Ru 4d": {"electrons_per_atom": 5.9, "centre_eV": -4.03, "lower_mark_eV": -6.5, "upper_mark_eV": -0.6}, "O 2p": {"electrons_per_atom": 5.1, "centre_eV": -3.79, "lower_mark_eV": -5.9, "upper_mark_eV": -2.2}}, "states_at_the_fermi_level_per_eV_per_atom": 0.1, "mean_states_per_eV_per_atom_in_ranges_from_the_fermi_level": {"−1.5 to 0 eV": 0.23, "−0.3 to 0 eV": 0.11, "0 to 0.3 eV": 0.24, "0 to 1.5 eV": 0.17}, "shares_at_the_fermi_level_percent": {"Ru 4d": 64, "O 2p": 27, "Sr 4d": 4, "Ba 5d": 2, "the rest": 3}, "states_at_the_fermi_level_per_eV_per_atom_of_its_element": {"Ba 5d": 0.02, "Sr 4d": 0.017, "Ru 4d": 0.58, "O 2p": 0.048}}, "structure": {"cell": {"a": 3.916, "b": 5.961, "c": 11.73}, "sites": [["Ba", "2a", 0, 0, 0], ["Sr", "4j", 0.5, 0, 0.2885], ["Ru", "2c", 0.5, 0.5, 0], ["O", "2d", 0.5, 0, 0.5], ["O", "8l", 0, 0.2353, 0.3739]], "relaxed_in": "r²SCAN", "starting_structure": "a calculated one from the Alexandria database"}, "ground_state": {"method": "r²SCAN", "program": "our DFT code", "energy_above_hull_meV_per_atom": 0, "magnetic_order": "antiferromagnetic"}, "notes_on_the_results": {"notes": ["Within 1.5 eV of the Fermi level the density of states, per eV and atom and averaged over about 0.1 eV, is highest (0.54) at the lower end of that range. Within 1.5 eV of the Fermi level it is lowest (0.029) at +1.35 eV.", "The remaining notes are on the crystal's structure and ground state.", "The ground state leaves out spin–orbit coupling, which is strong on Ru, and can change or remove the moments, and with them the order and any gap."]}, "run_times": {"this_property": ["Our DFT code, r²SCAN single point with density of states, 2 runs (18 atoms, 10×10×10 k-mesh, 18×18×18 k-mesh for the density of states, spin-polarised): 9.8 to 10 min each on 16 vCPUs (AMD EPYC).", "Of these, the runs added for the analysis of the shells (methods run: r²SCAN) used 2.7 vCPU-hours.", "Of these, the runs added for the analysis of the Fermi level (methods run: r²SCAN) used 2.6 vCPU-hours.", "A calculation may also rest on runs that weren't added for it."]}}